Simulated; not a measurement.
{"formula": "Ta2NiAl", "space_group": "P4mm", "property": "Bader charges", "method": {"name": "r²SCAN, with Bader's analysis of the density", "program": "our DFT code", "known_error": "In our tests on over 100 crystals, our DFT code's and VASP's mean charges of an element differed by 0.01 e in the median, and by about 0.3 e at most, in perchlorates, where our DFT code's match a calculation with all the electrons."}, "notes": ["Sites are numbered by element in the order of the structure's list, and are given only where an element's atoms differ by 0.05 e or more.", "A Bader charge is not an oxidation state: in a salt it's usually smaller, and in an alloy it also counts how the atoms share the space.", "Our own script averages the atoms' charges, and gives any maximum of the density on a bond between two like atoms of a non-metal or metalloid to those atoms.", "Electrons between the atoms, as in an electride, count as an atom's unless the density has a maximum there.", "The values leave out spin–orbit coupling."], "values": {"mean_charges_e": {"Ta": 0.19, "Ni": -1.51, "Al": 1.12}, "charges_of_unlike_sites_e": {"Ta1": -0.09, "Ta2": 0.47}, "mean_basin_volumes_Å3": {"Ta": 17.5, "Ni": 16.4, "Al": 8.9}}, "structure": {"cell": {"a": 2.815, "c": 7.617}, "sites": [["Ta", "1a", 0, 0, 0], ["Ta", "1b", 0.5, 0.5, 0.3081], ["Ni", "1a", 0, 0, 0.5463], ["Al", "1b", 0.5, 0.5, 0.7331]], "relaxed_in": "r²SCAN", "starting_structure": "a calculated one from the Alexandria database"}, "ground_state": {"method": "r²SCAN", "program": "our DFT code", "energy_above_hull_meV_per_atom": 96, "magnetic_order": "none"}, "run_times": {"this_property": ["Our DFT code, r²SCAN single point with Bader charges (4 atoms, 3,468 k-points): 25 s on 4 vCPUs (AMD EPYC)."]}}